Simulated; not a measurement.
{"formula": "SrBi2F8", "space_group": "C2/m", "property": "relaxed structure and formation energy", "method": {"name": "r²SCAN", "program": "dft", "known_error": "On oxides and halides in our tests, it missed measured formation enthalpies by 0.07 eV per atom and volumes by 1% on average. Its competing phases and elements may have used one too. Put on one zero, their energies agreed within 0.13 meV per atom in nine of ten, but about one magnetic run in fifty ended in another state."}, "notes": ["A learned potential took the relaxation's first steps, and DFT finished it. No distortion of lower symmetry was looked for, except any that an order of spins or orbitals brings, so the crystal may be unstable against one.", "The values with spin–orbit coupling rest on a further run, with no atom moved. All the others leave it out. In our tests on four compounds of Pb, formation energies lay 0.12 eV per atom below measured enthalpies on average without the coupling, and 0.03 below with it.", "The hull is built from a list of measured and predicted phases of these elements, in the same method. Most of those were relaxed by a learned potential and then loosely by DFT, which in a few left the potential's cell as it was.", "Without spin–orbit coupling, which lowers free atoms of Tl, Pb, Bi and Po, the cohesive energy is too high.", "A label such as F1 counts that element's sites, in the structure's order.", "The formation energy is relative to fcc Sr (ferromagnetic in r²SCAN, unlike the real metal; the moments lower that metal by about 8 meV per Sr atom), rhombohedral Bi and F₂ molecules.", "Our list of phases has no other structure of this formula, so none was compared.", "Without spin–orbit coupling, the gap in r²SCAN of a compound of Pb, Bi or Po can be far wider than the real one, as it is in PbTe and Bi₂Te₃.", "With spin–orbit coupling a gap in r²SCAN is usually too narrow, so it needn't be nearer the real one than the gap without."], "caution": "Some of these results are doubtful; see the notes after them.", "values": {"formation_energy_eV_per_atom": -3.036, "energy_above_hull_meV_per_atom": 29, "cohesive_energy_eV_per_atom": 4.25, "band_gap_eV": 4.96, "gap_is_direct": false, "least_direct_gap_eV": 5.07, "density_g_per_cm3": 6.93, "volume_Å3_per_atom": 14.32, "magnetic_order": "none", "formation_energy_with_spin_orbit_eV_per_atom": -2.924, "band_gap_with_spin_orbit_eV": 4.25, "least_direct_gap_with_spin_orbit_eV": 4.27, "dimensions_of_bonding": 3, "is_polar": false, "nearest_neighbours_Å": {"Bi–F": 2.32, "Sr–F": 2.52}, "neighbours": {"Sr": "12 F (4 at 2.52 to 2.55 and 8 at 2.86 to 2.90 Å) [SrF₁₂ cuboctahedron]", "Bi": "8 F at 2.32 to 2.39 Å [distorted BiF₈ square antiprism]", "F1": "2 Bi at 2.32 Å and 1 Sr at 2.52 Å", "F2": "2 Bi at 2.39 Å and 1 Sr at 2.55 Å", "F3": "2 Bi at 2.35 and 2.38 Å (109° apart) and 2 Sr at 2.86 and 2.90 Å"}, "shortest_distances_of_other_pairs_Å": {"Bi–Bi": 3.77}, "lowest_mixture_of_other_formulas": [{"formula": "Sr4Bi3F17", "space_group": "P1", "share_of_atoms": 0.545, "formation_energy_eV_per_atom": -3.443, "structure_is_by_analogy": true}, {"formula": "BiF3", "space_group": "Pnma", "share_of_atoms": 0.455, "formation_energy_eV_per_atom": -2.612, "structure_is_from": "the Materials Project"}], "energy_above_that_mixture_meV_per_atom": 29}, "structure": {"cell": {"a": 7.116, "b": 10.531, "c": 4.311, "beta": 102.77}, "sites": [["Sr", "2a", 0, 0, 0], ["Bi", "4h", 0, 0.3212, 0.5], ["F", "4g", 0, 0.2397, 0], ["F", "4i", 0.3652, 0, 0.1878], ["F", "8j", 0.1853, 0.134, 0.5737]], "relaxed_in": "r²SCAN", "before_relaxation": {"source": "a calculated one, made by putting other elements into a structure from the Materials Project or the Crystallography Open Database and relaxing it with the learned potential PET-OMat", "space_group": "C2/m", "cell": {"a": 7.202, "b": 10.604, "c": 4.396, "beta": 101.96}, "sites": [["Sr", "2a", 0, 0, 0], ["Bi", "4h", 0, 0.3207, 0.5], ["F", "4g", 0, 0.2412, 0], ["F", "4i", 0.367, 0, 0.1971], ["F", "8j", 0.1856, 0.1347, 0.5754]]}}, "notes_on_the_results": {"notes": ["In a separate calculation of its elastic constants at 0 K, a strain lowered the structure's energy, so it came out mechanically unstable. These values are for it undistorted.", "Through its 12 F, Sr shares faces with 2 Sr and 4 Bi, edges with 4 Bi, and corners with 4 Bi. Through its 8 F, Bi shares faces with 2 Sr, edges with 2 Sr and 3 Bi, and corners with 2 Sr and 2 Bi.", "The relaxed crystal is itself among the listed phases, one from Alexandria.", "No moments survive from a start with parallel spins.", "The band gap is indirect, from a point near k = (0.41, 0, −0.53) to the zone-boundary point k = (0, 0, 0.5). The least direct gap lies at a point near k = (0.27, 0, 0.46). Here k is in the reciprocal axes of the conventional cell."]}, "run_times": {"relaxation_and_ground_state": ["r²SCAN single point, 3 runs (11 atoms): from 7 s (36 k-points) to 19 s (288 k-points) on 4 vCPUs (AMD EPYC), summing to 36 s.", "r²SCAN relaxation (11 atoms, 72 k-points, 5 steps): 13 s on 4 vCPUs (AMD EPYC).", "r²SCAN single point with band energies (11 atoms, 72 k-points, bands at 130 k-points): 7 s on 16 vCPUs (AMD EPYC).", "r²SCAN single point with band energies, 2 runs (11 atoms, 72 k-points): 8 s (bands at 20 k-points) and 9 s (bands at 35 k-points) on 4 vCPUs (AMD EPYC).", "r²SCAN+SOC single point with band energies, 2 runs (11 atoms, 36 k-points): 7 s (bands at 14 k-points) and 8 s (with a search for the band edges over many further k-points) on 16 vCPUs (AMD EPYC).", "Together these used 10 vCPU-minutes."]}}